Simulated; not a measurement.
{"formula": "Ca6GaN5", "space_group": "P6_3/mcm", "property": "Seebeck coefficient against doping and temperature", "of": {"carriers": "electrons"}, "method": {"name": "Boltzmann equation at a constant relaxation time, on r²SCAN's bands with spin–orbit coupling", "program": "The DFT code and BoltzTraP2 26.3.1", "known_error": "In our only tests with gaps over 1 eV in r²SCAN, on three oxides and TiCoSb, whose gaps reach 2.2 eV, it fell short of all 14 measured coefficients, typically by a third. Our checks add no k-points between the lines that a note describes, so a value can occasionally be off by several times what they show, above all where many bands cross near an edge, as in a supercell."}, "notes": ["Each mass is that of one parabolic band with as many electrons and the same conductivity or Seebeck coefficient. Those are of the electrons alone, and count the undoped crystal's own among them.", "The values without an axis are for grains of all orientations side by side.", "While one sign of carrier conducts, the coefficient depends on how the relaxation time changes with energy, and not on its length. The second set of values has scattering in proportion to the density of states, which in doped crystals missed measurements by more, nearly always falling short, and sometimes had the wrong sign.", "The highest power factor is sought among the dopings of 10¹⁷ to 10²¹ per cm³ that give the coefficient the carriers' own sign, and leave the Fermi level within 0.5 eV of the gap.", "Doping only moves the Fermi level in the static crystal's bands, which is crude at 10²¹ per cm³. Phonon drag and polarons are left out, and whether the crystal can be so doped or so heated isn't calculated."], "caution": "Some of these results are doubtful; see the notes after them.", "structure": {"cell": {"a": 6.287, "c": 12.131}, "sites": [["Ca", "12k", 0.4099, 0, 0.1228], ["Ga", "2a", 0, 0, 0.25], ["N", "4d", "1/3", "2/3", 0], ["N", "6g", 0.7036, 0, 0.25]], "relaxed_in": "r²SCAN", "starting_structure": "a calculated one from the Materials Project"}, "values": {"net_doping_per_cm3": [1e+18, 1e+19, 1e+20, 1e+21], "seebeck_coefficient_microvolt_per_K": {"300 K": [-371, -184, -57, null], "600 K": [-464, -270, -107, null], "900 K": [-508, -325, -148, null]}, "seebeck_coefficient_with_scattering_by_density_of_states_microvolt_per_K": {"300 K": [-323, -140, -31, null], "600 K": [-410, -218, -63, null], "900 K": [-453, -266, -94, null]}, "seebeck_coefficient_by_axis_microvolt_per_K": {"a": {"300 K": [-370, -184, -55, null], "600 K": [-463, -269, -105, null], "900 K": [-504, -322, -144, null]}, "c": {"300 K": [-372, -185, -60, null], "600 K": [-467, -273, -110, null], "900 K": [-514, -329, -153, null]}}, "conductivity_over_relaxation_time_1e18_per_ohm_m_s": {"300 K": [0.07, 0.69, 6.1, null], "600 K": [0.065, 0.64, 5.8, null], "900 K": [0.067, 0.6, 5.5, null]}, "conductivity_over_relaxation_time_by_axis_1e18_per_ohm_m_s": {"a": {"300 K": [0.064, 0.63, 5.4, null], "600 K": [0.059, 0.58, 5.2, null], "900 K": [0.06, 0.54, 4.9, null]}, "c": {"300 K": [0.082, 0.81, 7.4, null], "600 K": [0.077, 0.76, 7.1, null], "900 K": [0.081, 0.73, 6.8, null]}}, "undoped_seebeck_coefficient_microvolt_per_K": {"600 K": -823, "900 K": -565}, "undoped_seebeck_coefficient_with_scattering_by_density_of_states_microvolt_per_K": {"600 K": -861, "900 K": -553}, "undoped_seebeck_coefficient_by_axis_microvolt_per_K": {"a": {"600 K": -794, "900 K": -551}, "c": {"600 K": -870, "900 K": -586}}, "undoped_conductivity_over_relaxation_time_1e18_per_ohm_m_s": {"600 K": 0.00035, "900 K": 0.021}, "undoped_conductivity_over_relaxation_time_by_axis_1e18_per_ohm_m_s": {"a": {"600 K": 0.00033, "900 K": 0.019}, "c": {"600 K": 0.00041, "900 K": 0.025}}, "undoped_carriers_of_each_sign_per_cm3": {"600 K": 5200000000000000.0, "900 K": 3.4e+17}, "fermi_level_above_the_conduction_band_bottom_eV": {"300 K": [-0.05, 0.03, 0.18, null], "600 K": [-0.15, -0.02, 0.17, null], "900 K": [-0.27, -0.09, 0.14, null]}, "conductivity_mass_in_electron_masses": {"300 K": [0.4, 0.41, 0.46, null], "600 K": [0.43, 0.44, 0.48, null], "900 K": [0.47, 0.47, 0.51, null]}, "seebeck_mass_in_electron_masses": {"300 K": [0.38, 0.39, 0.42, null], "600 K": [0.4, 0.4, 0.42, null], "900 K": [0.41, 0.41, 0.43, null]}, "highest_power_factor_over_relaxation_time_1e10_W_per_m_K2_s": {"300 K": 2.5, "600 K": 6.9, "900 K": 12}, "doping_at_that_power_factor_per_cm3": {"300 K": 2e+19, "600 K": 6e+19, "900 K": 1e+20}, "seebeck_coefficient_at_that_power_factor_microvolt_per_K": {"300 K": -131, "600 K": -137, "900 K": -138}, "gap_of_these_bands_eV": 1.07}, "ground_state": {"method": "r²SCAN", "program": "dft", "energy_above_hull_meV_per_atom": 0, "magnetic_order": "none"}, "notes_on_the_results": {"notes": ["The undoped crystal's own electrons and holes change the coefficient by 10 μV/K or more up to 10¹⁸ per cm³ at 900 K, and the second set's often at heavier doping and lower temperature too. Those values hang on the gap, and on giving electrons and holes the same relaxation time. r²SCAN usually makes a gap too narrow.", "The bands have a gap of 1.07 eV, against a gap of 1.07 eV without spin–orbit coupling.", "The sums count the calculated bands' states within 1.2 eV of the band edges, with BoltzTraP2's limit on the Fermi function's argument (fd._FD_XMAX) set to 60. For the second set, our script finds the mean squared velocity at each energy in bins of 0.005 meV, on up to eight randomly shifted k-meshes.", "BoltzTraP2 interpolated the bands from 105 k-points that symmetry leaves distinct, and misses further points near the edges by about 3 meV. The crystal's lattice planes lie up to 12.1 Å apart, so each k-point near a band edge was put on a line of 12 across the zone, at right angles to those planes. As a check, the sums were repeated with lines of half as many, and with a Fourier series that is smoother from one line to the next, each time with other random shifts. That changes the given tables of Seebeck coefficients and conductivities by 3% or less, with a coefficient's size taken as at least 86 μV/K and at most 500.", "The undoped values hang on the gap, and the coefficient above all on the assumption that electrons and holes have the same relaxation time. At 600 K they hold only for a perfect crystal, since a real one's defects can outnumber so few carriers. At 300 K so few carriers cross the gap that they aren't given.", "A null Seebeck coefficient at one doping is where the Fermi level would lie over 0.5 eV beyond the gap, which wasn't calculated.", "The remaining notes are on the crystal's structure and ground state.", "At its size, the gap in r²SCAN is typically 20 to 40% too narrow, by our tests, and can be under half the real one."]}, "run_times": {"this_property": ["r²SCAN+SOC single point with band energies, 4 runs (24 atoms, 32 k-points): from 23 s (bands at 14 k-points) to 3.2 min (bands at 71 k-points) on 16 vCPUs, summing to 4.9 min.", "BoltzTraP2, band interpolation and Boltzmann transport, 3 runs (24 atoms, 23 bands): from 15 s (105 irreducible k-points) to 17 s (78 irreducible k-points) on 4 vCPUs (AMD EPYC), summing to 49 s.", "Together these used 82 vCPU-minutes."]}}